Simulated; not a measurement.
{"formula": "Ag2AsS2", "space_group": "Pc", "property": "spin–orbit splittings at the band edges", "method": {"name": "r²SCAN with spin–orbit coupling", "program": "dft", "known_error": "In our tests on 11 semiconductors with no atom heavier than tellurium, r²SCAN's split-off energies were typically 5% under the measured ones (in Carrier and Wei, arXiv:cond-mat/0403409), while its gaps are usually too narrow, and its spin splittings have had only one test against measurement (Sakano et al., arXiv:1205.3005)."}, "notes": ["The bands, and so the gap, were made self-consistent with spin–orbit coupling, with no atom moved.", "Coordinates of k are in the reciprocal axes of the conventional cell.", "The remaining notes are on the crystal's structure and ground state.", "r²SCAN puts Cu's and Ag's filled d levels too high, so such a compound's gap is typically 0.6 to 1.1 eV too narrow, and can close."], "caution": "The crystal's structure or ground state is in some doubt; see the notes after the results.", "values": {"r²SCAN_gap_without_the_coupling_eV": 0.82, "r²SCAN_gap_with_the_coupling_eV": 0.82, "valence_top_at": "zone-boundary point k = (0.5, 0, 0)", "conduction_bottom_at": "Γ", "valence_spin_splitting_meV": 0, "valence_spin_splitting_coefficient_α_eV_Å": "under 0.05", "conduction_spin_splitting_meV": 0, "conduction_spin_splitting_coefficient_α_eV_Å": "under 0.05"}, "structure": {"cell": {"a": 9.696, "b": 13.013, "c": 6.9, "beta": 99.29}, "sites": [["Ag", "2a", 0, 0.0013, 0], ["Ag", "2a", 0.1115, 0.1751, 0.7538], ["Ag", "2a", 0.1196, 0.2949, 0.1501], ["Ag", "2a", 0.1992, 0.4038, 0.5623], ["Ag", "2a", 0.3992, 0.0985, 0.2596], ["Ag", "2a", 0.5134, 0.3932, 0.4696], ["Ag", "2a", 0.7296, 0.1047, 0.7399], ["Ag", "2a", 0.8515, 0.4074, 0.97], ["As", "2a", 0.4643, 0.333, 0.0205], ["As", "2a", 0.4721, 0.1879, 0.7784], ["As", "2a", 0.7769, 0.1836, 0.1931], ["As", "2a", 0.7869, 0.3247, 0.4446], ["S", "2a", 0.0055, 0.1317, 0.2518], ["S", "2a", 0.248, 0.4005, 0.941], ["S", "2a", 0.3199, 0.0794, 0.8894], ["S", "2a", 0.3509, 0.2451, 0.4926], ["S", "2a", 0.5867, 0.4355, 0.8529], ["S", "2a", 0.6731, 0.0683, 0.3592], ["S", "2a", 0.8875, 0.2568, 0.7314], ["S", "2a", 0.9542, 0.4202, 0.3392]], "relaxed_in": "r²SCAN", "starting_structure": "a measured one from the Crystallography Open Database"}, "ground_state": {"method": "r²SCAN", "program": "dft", "energy_above_hull_meV_per_atom": 0, "magnetic_order": "none"}, "notes_on_the_results": {"notes": ["Without the coupling, neither edge is a threefold level that lies clear of the other bands, so no split-off energy is given.", "Spins at the valence edge: the band's two branches lie within 1 meV of each other. Near the zone-boundary point k = (0.5, 0, 0) they have no splitting that is linear in k, or one with a coefficient under 0.05 eV Å. The fit gives about 0.010, which is too small to be resolved here.", "Spins at the conduction edge: the band's two branches lie within 1 meV of each other. Near Γ they have no splitting that is linear in k, or one with a coefficient under 0.05 eV Å. The fit gives about 0.025, which is too small to be resolved here.", "The remaining notes are on the crystal's structure and ground state.", "The crystal's relaxation moved far from the starting structure."]}, "run_times": {"this_property": ["r²SCAN+SOC single point with band energies (40 atoms, 24 k-points, with a search for the band edges over many further k-points): 9.8 min on 16 vCPUs (AMD EPYC)."]}}